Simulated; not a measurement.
{"formula": "Nb2SiTe4", "space_group": "P2_1/c", "property": "point defect", "of": {"defect": "I on Te's site", "site": ["Te", "4e", 0.1156, 0.733, 0.8808]}, "method": {"name": "DD-RSH-CAM supercell at one k-point, with the atoms held where r²SCAN+rVV10 left them after a search in PBEsol, and corrected for its size", "program": "VASP 6.6.1, with our DFT code for the band gap and the permittivities, our DFT code for the step to the valence-band top, and pydefect 0.10.1 for the correction", "known_error": "Seventeen donors' levels were 0.19 eV from measured ones on average, but the six deeper than 0.1 eV were 0.4 off and the worst 1.7. Any check of this hybrid's levels against measurement, here or in the notes, used r²SCAN's step from the supercell's highest filled level to the valence-band top. None was repeated with the hybrid's own step, which is used here. That step is calculated in our DFT code, and is taken to be the same in VASP."}, "notes": ["Only the nearest neighbours are listed, so longer bonds may be left out."], "caution": "Some of these results are doubtful; see the notes after them.", "values": {"host_band_gap_eV": 0.36, "stable_charges": [1, 0], "further_charges_may_be_stable": true, "transition_levels": [{"charges": "+1/0", "above_valence_band_eV": null, "below_conduction_band_eV": null}]}, "structure": {"cell": {"a": 6.36, "b": 7.924, "c": 15.003, "beta": 106.88}, "sites": [["Nb", "4e", 0.1466, 0.0367, 0.2497], ["Nb", "4e", 0.3536, 0.7124, 0.2501], ["Si", "4e", 0.2499, 0.1255, 0.7503], ["Te", "4e", 0.0631, 0.2347, 0.881], ["Te", "4e", 0.1156, 0.733, 0.8808], ["Te", "4e", 0.3845, 0.5176, 0.6188], ["Te", "4e", 0.4362, 0.017, 0.6193]], "relaxed_in": "r²SCAN+rVV10", "starting_structure": "a calculated one from the Materials Project"}, "ground_state": {"method": "r²SCAN+rVV10", "program": "our DFT code", "energy_above_hull_meV_per_atom": 0, "magnetic_order": "none"}, "notes_on_the_results": {"notes": ["Those differ slightly, which adds to the error of any difference between the runs, and can by itself fail a check.", "Charges from +1 to −1 were calculated, in a supercell of 56 atoms whose images lie 10.2 Å apart. There, at one mean-value k-point, away from Γ, VASP relaxed twelve defect structures with PBEsol, and then, with r²SCAN+rVV10, the best at each charge that the defect held. A relaxation stops, often at its first step in the second functional, once it is predicted to gain under 4 meV more in the first or 8 meV in the second, and that gain is counted. One that runs out of steps may have up to 50 meV left. The size correction (after Kumagai and Oba) uses a static permittivity of 9 to 23 by axis, from our DFT code's perturbation theory with r²SCAN. That functional gives this crystal a direct gap of only 0.41 eV, so the permittivity is a rough one, from a coarse k-mesh that avoids the points of high symmetry. Of three sites it is on the one that is lowest at a charge of +1, by 0.00 and 0.01 eV in PBEsol. Its other charges were started only there, and on another site its levels may differ. Of the four sites that Te has, only three were calculated.", "VASP then ran DD-RSH-CAM on three of the defect's structures and on the perfect cell, with the atoms held. Those are the states that were stable in r²SCAN or might become so, and the hybrid hasn't tested any other charge. The valence-band top is the perfect cell's highest level, moved by DD-RSH-CAM's own step from its k-point to the true top, and the gap of 0.4 eV is DD-RSH-CAM's by our DFT code. These values leave out spin–orbit coupling, which hardly changes the ground state's gap. The step from the perfect cell's highest filled level to the valence-band top is 0.35 eV, by two DD-RSH-CAM runs in our DFT code on r²SCAN+rVV10's structures: the perfect supercell at its one k-point, and the crystal's own cell on a k-mesh. Having only one k-point shifts that level, usually downwards through the exact exchange, and counting the step from it cancels that error. DD-RSH-CAM's share of exact exchange falls from 100% at short range to 6% at long range, which is the inverse of the crystal's electronic permittivity, and is half way between at 0.4 Å. Where a band edge is made of d levels whose shell isn't full, DD-RSH-CAM's gap can be far too wide: by 1 to 3 eV in the monoxides from MnO to NiO (Liu et al., 2020, J. Phys.: Condens. Matter 32, 015502). In our tests it is 0.7 eV too wide in TiO₂, whose shell is empty, and in LiCoO₂, whose cobalt has no moment, it is 6.5 eV where HSE06 gives 4.2.", "A carrier is widely spread in the hybrid. In so small a cell its exchange with itself and the size correction then make its level too deep, so that isn't settled.", "As the Fermi level rises through the gap, the defect's charge goes from +1 to 0. (+1/0) isn't settled, and came out 0.20 eV above the valence-band top and 0.16 eV below the conduction-band bottom. No negative state was found to be stable in the gap (though the crossing (0/−1) lies only 0.12 eV inside the conduction band).", "Counting from the valence-band top, the study from r²SCAN+rVV10's energies, in HSE06's gap of 0.4 eV, has (+1/0) at 0.26 eV. That puts (+1/0) 0.12 eV below HSE06's conduction-band bottom.", "At a charge of +1, it has 3 Nb at 2.85 to 2.98 Å, 1 Si at 2.88 Å and 1 Te at 3.34 Å, where Te had 1 Si at 2.71 Å, 3 Nb at 2.84 to 2.95 Å and 1 Te at 3.33 Å. At a charge of 0, with one unpaired electron and 54% of the atoms' spin on five Nb, it has 3 Nb at 2.86 to 2.98 Å, 1 Si at 2.90 Å and 1 Te at 3.33 Å, where Te had 1 Si at 2.71 Å, 3 Nb at 2.84 to 2.95 Å and 1 Te at 3.33 Å.", "At a charge of 0 a carrier has a wide orbital, which in so small a cell gains up to 0.10 eV too much by exchange with itself, so it may be bound that much less.", "At a charge of −1 the extra electrons spread widely from each of the search's usual starting structures that settled in PBEsol, whose conduction band lies too low. So four distorted starting structures were relaxed again at a k-point where that band lies 0.37 eV higher. None gave a settled structure with those electrons localised in the gap. A DX centre isn't ruled out.", "The remaining notes are on the crystal's structure and ground state.", "The ground state's band edges weren't searched for again with spin–orbit coupling, so its gap with that may be too wide.", "In r²SCAN+rVV10, a gap as narrow as this crystal's is often half the real one, or less."]}, "run_times": {"this_property": ["Our DFT code, r²SCAN DFPT permittivity and Born charges with their ground state (28 atoms, 60 k-points, 192-point k-mesh for the density and further k-points of its own for the field's response): 19 min on 32 vCPUs (AMD EPYC).", "Our DFT code, RPA@r²SCAN dielectric matrix at one q-point with its ground state (28 atoms, 2 k-points, 3,018 empty bands, 100 eV screening cutoff): 5.6 min on 16 vCPUs (AMD EPYC).", "Our DFT code, DD-RSH-CAM single point, 2 runs (28 atoms, 16 k-points): 5.2 to 5.5 min each on 32 vCPUs (AMD EPYC).", "Our DFT code, DD-RSH-CAM's screened stand-in single point with band energies, 3 runs (28 atoms, 16 k-points): from 5.7 min (bands at 3 k-points) to 11 min (bands at 8 k-points) on 32 vCPUs (AMD EPYC), summing to 27 min.", "Our DFT code, r²SCAN single point (28 atoms, 18 k-points): 20 s on 4 vCPUs (AMD EPYC).", "Our DFT code, r²SCAN single point (28 atoms, 60 k-points): 23 s on 16 vCPUs (AMD EPYC).", "Our DFT code, r²SCAN single point with band energies, 2 runs (28 atoms, 36 k-points): 29 s (bands at 26 k-points) and 50 s (bands at 92 k-points) on 16 vCPUs (AMD EPYC).", "Our DFT code, HSE06 single point with band energies, 3 runs (28 atoms, 16 k-points): from 5.5 min (bands at 3 k-points) to 8.8 min (bands at 9 k-points) on 32 vCPUs (AMD EPYC), summing to 23 min.", "Our DFT code, HSE06 single point (28 atoms, 16 k-points): 3.8 min on 32 vCPUs (AMD EPYC).", "Our DFT code, r²SCAN single point with band energies (28 atoms, 30 k-points, bands at 4 k-points): 14 s on 16 vCPUs (AMD EPYC).", "Our DFT code, r²SCAN DFPT permittivity and Born charges with their ground state (28 atoms, 18 k-points): 17 min on 16 vCPUs (AMD EPYC).", "Our DFT code, r²SCAN DFPT Γ-point phonons with their ground state (28 atoms, 18 k-points): 2.8 h on 16 vCPUs (AMD EPYC).", "pydefect, finite-size charge corrections, 14 runs: 2 to 4 s each on 4 vCPUs, summing to 43 s.", "Our DFT code, DD-RSH-CAM single point of the perfect supercell for the step to the valence-band top (56 atoms, 1 k-point): 40 s on 16 vCPUs (Intel Xeon).", "Our DFT code, DD-RSH-CAM single point with band edges for the step to the valence-band top (28 atoms, 32 k-points): 2.0 min on 16 vCPUs (Intel Xeon).", "Its runs, timed or not, include those on the perfect crystal, and the semilocal search for the defect's structures."]}}